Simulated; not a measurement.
{"material": "amorphous SiO₂/largely crystalline HfO₂ with an oxide layer of Gd", "family": "dipole layers between amorphous silica and largely crystalline hafnia", "design": {"dopant": "Gd", "codopant": null, "share": 50}, "added_cations_1e14_per_cm2": {"Gd": 7.26}, "method": "Learned potentials made this structure. NEP89 quenched the two films, and PET-MAD relaxed them, and then, with every mass set to 25 u, melted the middle of the stack at 5000 K, held it at 3200 K for 4.5 ps, cooled it to 1400 K in 9 ps and then to 100 K, and relaxed it. r²SCAN in VASP at 420 eV (PAW, Γ point, dipole correction) then relaxed it for up to 12 steps, towards 0.12 eV/Å. Atoms tagged 0 stayed where the potentials put them, and those tagged 2 moved as one body. A threshold shift is the vacuum step of a blank, which is the same stack with a layer of HfO₂, less this stack's. The learned potential is poor for open 4f shells, so it melted Y in place of Gd, and only the DFT relaxation tells the two apart. There Gd is trivalent, with its 4f electrons held in the core, so their levels are left out of the gap. Our DFT code has no PAW file of Eu, Gd or Yb with 4f in the core, so VASP calculated these cells. The undoped ones are our DFT code's.", "check_against_measurements": "This method missed its check: for six elements, differences between mean shifts were 0.32 V off, where 0.25 was allowed and predicting no change gives 0.44. That supports a large change's direction, and not its size. The other quantities are unchecked. Measured with Gd alone, in other stacks: about −0.35 V from a cap of unknown dose, though +0.11 V without the gate's silicon overlayer (Caraveo-Frescas et al., Applied Physics Letters, 2012).", "limits": "There is no silicon channel, gate metal or fixed charge, and the layer was put at the interface by hand. The potentials have no explicit long-range electrostatics. PET-MAD's energies favour large dipoles more than r²SCAN's do, so it probably exaggerates differences between layers. The slab's free faces can set its gap. The melt's height is fixed by an assumed volume for each oxide, which the added thickness mostly repeats.", "note": "This is one small glass. Its step scatters from glass to glass by 0.6 to 1.2 V, depending on the layer, so only the mean of many is a prediction. A state's shares are of its weight inside VASP's PAW spheres, and another division would give other shares.", "zero_of_the_shifts": "The blank only adds HfO₂ to HfO₂, which should shift nothing, yet its vacuum step lies 0.26 ± 0.05 V from that of the stack with no layer, for an unknown cause. So the zero of these shifts is unsure by about that much, and those from the blank were mostly more negative than the measured ones.", "threshold_shift_of_all_cells_V": {"mean": -0.396, "standard_error": 0.07, "cells": 127, "mean_from_the_stack_with_no_layer": -0.132}, "r2SCAN": {"vacuum_step_hafnia_less_silica_eV": -1.173, "slab_gap_eV": 4.086, "highest_filled_state_shares": {"O": 0.93, "Si": 0.0, "Hf": 0.05, "Gd": 0.02}, "lowest_empty_state_shares": {"O": 0.14, "Si": 0.0, "Hf": 0.85, "Gd": 0.01}, "threshold_shift_V": -0.487, "largest_force_left_eV_per_angstrom": 0.327, "dopants": {"Gd": {"effective_coordination_number": 4.92, "oxygen_bond_angstrom": 2.283, "share_of_its_oxygens_on_Si": 0.35, "share_of_its_oxygens_on_Hf": 0.54}}, "Si_O_Si_bridges": 45, "oxygens_on_one_Si": 7, "O_O_bonds": 0}, "structure_from_the_learned_potentials": {"cell_angstrom": [10.5, 10.5, 29.0], "elements": "O O O O O O Si O O O O Si O Si O O O O O O Si Si O O O Si O O Si Si O O Si O O O Si Si O O O Si O Si O Si O O O O O Si Si Si O O Si Si O Si O Si O Si O O O Si O O O Si O Hf Hf O O Hf O Hf Hf O O Hf O O Hf O O O O O Hf Hf Hf O O O O O O Hf O Hf O O O Hf O Hf O Hf Hf Hf O O Hf O O O O O O Hf O O O O O O O O Hf O O O Hf Hf O O Hf Hf O O O O Gd O Gd Gd O Gd O O O Gd Gd O O O O Gd Gd O", "tags": "01110010100100101010101110010100001011001011010001100111001001001101110112221122112222222111111122212222122211122111112121111222112112212122211111111111111111111111", "positions_angstrom": [[5.513, 0.102, 5.444], [9.763, 0.658, 9.752], [9.627, 8.828, 10.84], [6.04, 7.171, 10.364], [1.048, 9.253, 6.207], [4.401, 6.578, 8.332], [4.372, 3.521, 9.602], [0.268, 1.223, 5.403], [7.614, 2.067, 11.594], [9.171, 1.807, 7.389], [7.974, 6.078, 5.274], [6.19, 1.357, 11.115], [6.774, 4.021, 6.253], [9.333, 6.546, 8.016], [9.84, 0.489, 12.3], [2.059, 8.61, 8.521], [8.135, 6.984, 11.934], [5.366, 3.629, 8.334], [9.477, 6.543, 9.652], [2.837, 3.448, 8.894], [5.012, 7.763, 9.289], [8.251, 4.642, 6.053], [4.234, 4.691, 10.726], [0.069, 6.874, 12.364], [4.677, 3.75, 13.328], [6.03, 10.327, 8.458], [4.247, 4.987, 6.29], [6.473, 0.233, 9.945], [10.263, 1.562, 8.541], [2.267, 8.575, 10.127], [8.074, 7.434, 7.461], [4.642, 2.486, 6.035], [9.298, 1.867, 5.769], [9.106, 3.44, 5.331], [3.442, 0.41, 14.096], [2.879, 0.58, 5.943], [8.892, 1.799, 12.623], [1.852, 7.025, 12.755], [4.71, 0.629, 7.917], [7.489, 8.835, 5.348], [5.595, 0.724, 12.418], [4.408, 0.924, 6.327], [1.973, 7.263, 10.978], [0.94, 3.247, 12.135], [7.22, 0.104, 7.404], [4.42, 5.0, 12.32], [5.75, 8.758, 8.221], [9.016, 5.047, 7.442], [2.831, 7.26, 6.387], [1.53, 2.138, 11.011], [1.478, 9.885, 10.748], [1.318, 0.357, 6.323], [1.547, 7.996, 7.113], [1.518, 3.336, 9.854], [2.342, 8.567, 13.148], [1.204, 4.469, 11.016], [7.268, 7.373, 6.028], [4.265, 6.544, 6.71], [5.902, 8.209, 12.846], [5.257, 3.793, 6.722], [1.049, 0.831, 7.86], [6.514, 7.08, 11.932], [5.643, 7.14, 6.068], [7.098, 10.354, 5.792], [5.057, 2.328, 10.455], [3.947, 8.721, 10.208], [0.276, 7.023, 7.396], [10.378, 10.245, 10.936], [5.973, 5.611, 12.476], [0.228, 3.063, 8.943], [8.124, 0.929, 5.131], [9.532, 7.244, 11.131], [9.134, 1.825, 19.869], [0.396, 1.738, 23.439], [0.397, 6.993, 23.437], [5.649, 2.891, 23.86], [0.69, 7.346, 18.652], [5.644, 3.355, 18.048], [9.15, 8.142, 23.862], [9.147, 9.578, 22.333], [0.268, 0.585, 19.772], [9.108, 9.758, 20.192], [2.142, 8.14, 23.863], [7.396, 6.994, 23.442], [7.396, 0.488, 21.852], [3.896, 0.488, 21.85], [2.147, 4.327, 22.34], [5.647, 8.142, 23.869], [9.147, 5.7, 23.81], [5.687, 4.444, 20.142], [3.856, 2.343, 17.947], [2.158, 4.869, 20.187], [5.261, 8.324, 18.52], [2.04, 8.806, 18.325], [7.378, 0.616, 19.539], [9.062, 7.327, 16.661], [7.4, 3.215, 22.046], [3.897, 5.74, 21.855], [0.4, 5.731, 21.857], [2.3, 8.359, 16.419], [0.398, 3.205, 22.048], [3.896, 6.991, 23.441], [5.644, 0.45, 23.807], [2.146, 9.576, 22.332], [1.862, 1.39, 16.068], [0.396, 8.455, 22.039], [2.149, 5.698, 23.812], [5.648, 4.331, 22.336], [0.261, 9.892, 18.097], [3.814, 0.934, 19.538], [8.043, 5.634, 14.66], [5.646, 9.579, 22.338], [9.15, 4.329, 22.339], [7.325, 6.021, 19.822], [3.392, 7.335, 18.762], [9.1, 4.512, 20.228], [1.722, 2.808, 17.428], [5.842, 9.743, 20.014], [2.145, 2.887, 23.868], [7.192, 7.565, 18.39], [3.897, 3.214, 22.051], [0.293, 4.373, 18.214], [1.847, 1.807, 19.335], [4.003, 5.643, 19.746], [4.476, 5.05, 17.907], [9.146, 0.448, 23.806], [3.898, 8.462, 22.053], [0.396, 0.481, 21.854], [7.501, 4.794, 18.171], [5.641, 1.791, 19.642], [7.396, 5.741, 21.858], [7.416, 2.144, 17.896], [9.18, 8.37, 18.381], [9.147, 2.89, 23.865], [5.645, 5.7, 23.81], [5.157, 7.405, 16.631], [7.397, 1.744, 23.435], [0.304, 5.701, 19.726], [7.396, 8.462, 22.051], [2.145, 0.446, 23.804], [3.896, 1.74, 23.436], [9.01, 3.307, 18.499], [3.883, 9.924, 18.236], [3.281, 6.038, 12.822], [9.104, 6.987, 19.905], [10.156, 2.113, 17.308], [4.282, 9.595, 12.608], [1.385, 6.613, 14.388], [6.92, 3.881, 14.064], [3.167, 6.296, 16.189], [2.06, 9.86, 20.18], [7.042, 6.221, 16.493], [6.048, 3.842, 16.016], [2.53, 4.146, 16.199], [5.514, 7.009, 20.068], [3.296, 2.512, 14.653], [9.044, 0.64, 16.13], [1.73, 3.224, 13.48], [9.829, 3.109, 12.373], [8.336, 1.871, 14.163], [10.038, 9.549, 15.049], [1.755, 9.865, 14.958], [9.768, 7.208, 14.598], [7.986, 10.069, 17.832]]}, "structure_after_r2SCAN": {"cell_angstrom": [10.5, 10.5, 29.0], "elements": "O O O O O O Si O O O O Si O Si O O O O O O Si Si O O O Si O O Si Si O O Si O O O Si Si O O O Si O Si O Si O O O O O Si Si Si O O Si Si O Si O Si O Si O O O Si O O O Si O Hf Hf O O Hf O Hf Hf O O Hf O O Hf O O O O O Hf Hf Hf O O O O O O Hf O Hf O O O Hf O Hf O Hf Hf Hf O O Hf O O O O O O Hf O O O O O O O O Hf O O O Hf Hf O O Hf Hf O O O O Gd O Gd Gd O Gd O O O Gd Gd O O O O Gd Gd O", "tags": "01110010100100101010101110010100001011001011010001100111001001001101110112221122112222222111111122212222122211122111112121111222112112212122211111111111111111111111", "positions_angstrom": [[5.513, 0.102, 5.444], [9.731, 0.646, 9.726], [9.298, 8.81, 10.64], [6.059, 7.18, 10.371], [1.048, 9.253, 6.207], [4.401, 6.578, 8.332], [4.362, 3.497, 9.579], [0.268, 1.223, 5.403], [7.578, 1.96, 11.614], [9.171, 1.807, 7.389], [7.974, 6.078, 5.274], [6.128, 1.294, 11.118], [6.774, 4.021, 6.253], [9.333, 6.546, 8.016], [9.84, 0.307, 12.25], [2.059, 8.61, 8.521], [8.109, 6.796, 11.964], [5.366, 3.629, 8.334], [9.397, 6.452, 9.621], [2.837, 3.448, 8.894], [5.016, 7.758, 9.293], [8.251, 4.642, 6.053], [4.166, 4.69, 10.65], [0.036, 7.003, 12.103], [4.467, 3.576, 13.164], [6.03, 10.327, 8.458], [4.247, 4.987, 6.29], [6.43, 0.173, 9.97], [10.263, 1.562, 8.541], [2.263, 8.456, 10.113], [8.074, 7.434, 7.461], [4.642, 2.486, 6.035], [9.298, 1.867, 5.769], [9.106, 3.44, 5.331], [3.353, 0.127, 14.22], [2.879, 0.58, 5.943], [8.906, 1.614, 12.582], [1.754, 6.842, 12.53], [4.71, 0.629, 7.917], [7.489, 8.835, 5.348], [5.509, 0.718, 12.451], [4.408, 0.924, 6.327], [2.042, 7.031, 10.802], [0.968, 3.11, 12.148], [7.22, 0.104, 7.404], [4.33, 4.889, 12.251], [5.75, 8.758, 8.221], [9.016, 5.047, 7.442], [2.831, 7.26, 6.387], [1.581, 2.061, 10.971], [1.312, 9.647, 10.742], [1.318, 0.357, 6.323], [1.547, 7.996, 7.113], [1.53, 3.304, 9.865], [2.275, 8.352, 12.99], [1.189, 4.387, 11.072], [7.268, 7.373, 6.028], [4.265, 6.544, 6.71], [5.979, 8.028, 12.938], [5.257, 3.793, 6.722], [1.049, 0.831, 7.86], [6.474, 6.912, 11.936], [5.643, 7.14, 6.068], [7.098, 10.354, 5.792], [5.066, 2.319, 10.446], [3.931, 8.675, 10.23], [0.276, 7.023, 7.396], [10.248, 10.101, 10.836], [5.882, 5.459, 12.372], [0.224, 3.054, 8.966], [8.124, 0.929, 5.131], [9.38, 7.243, 11.02], [8.474, 1.291, 19.585], [-0.21, 1.177, 22.91], [-0.21, 6.432, 22.908], [5.043, 2.33, 23.332], [0.091, 6.827, 18.232], [5.153, 2.802, 17.634], [8.544, 7.582, 23.333], [8.541, 9.017, 21.804], [-0.337, 0.143, 19.211], [8.555, 9.222, 19.698], [1.535, 7.579, 23.334], [6.79, 6.433, 22.913], [6.79, -0.072, 21.324], [3.289, -0.072, 21.322], [1.54, 3.766, 21.812], [5.041, 7.581, 23.341], [8.541, 5.139, 23.282], [5.101, 3.894, 19.665], [3.287, 1.914, 17.516], [1.578, 4.322, 19.6], [4.671, 7.837, 18.07], [1.442, 8.267, 17.876], [6.79, 0.087, 19.112], [8.47, 6.996, 16.23], [6.794, 2.654, 21.517], [3.29, 5.179, 21.326], [-0.207, 5.17, 21.329], [1.7, 7.965, 15.965], [-0.208, 2.645, 21.519], [3.29, 6.43, 22.913], [5.037, -0.11, 23.278], [1.539, 9.015, 21.803], [1.244, 1.164, 15.694], [-0.21, 7.894, 21.51], [1.543, 5.137, 23.283], [5.042, 3.77, 21.807], [-0.338, 9.336, 17.584], [3.233, 0.399, 19.111], [7.702, 5.001, 14.433], [5.04, 9.018, 21.809], [8.544, 3.768, 21.81], [6.693, 5.472, 19.323], [2.816, 6.78, 18.179], [8.503, 3.976, 19.756], [1.18, 2.431, 17.182], [5.224, 9.221, 19.562], [1.538, 2.327, 23.34], [6.608, 7.068, 18.006], [3.291, 2.653, 21.522], [-0.391, 3.862, 17.706], [1.352, 1.318, 19.023], [3.448, 5.104, 19.176], [4.294, 4.684, 17.399], [8.539, -0.113, 23.277], [3.291, 7.901, 21.524], [-0.21, -0.08, 21.325], [6.972, 4.251, 17.672], [5.06, 1.246, 19.166], [6.789, 5.18, 21.329], [6.902, 1.599, 17.519], [8.596, 7.85, 18.027], [8.541, 2.329, 23.337], [5.038, 5.139, 23.281], [4.67, 7.158, 16.139], [6.791, 1.184, 22.906], [-0.295, 5.164, 19.231], [6.789, 7.901, 21.522], [1.539, -0.115, 23.275], [3.289, 1.18, 22.908], [8.426, 2.742, 18.159], [3.274, 9.416, 17.794], [3.256, 5.958, 12.817], [8.501, 6.398, 19.444], [9.739, 1.365, 17.398], [4.31, 9.413, 12.774], [1.128, 6.182, 13.989], [6.63, 3.236, 13.831], [2.726, 5.954, 15.642], [1.429, 9.329, 19.669], [6.517, 5.857, 16.063], [5.364, 2.89, 15.6], [2.01, 3.902, 16.164], [4.885, 6.473, 19.596], [3.25, 2.249, 14.777], [8.707, -0.007, 15.868], [1.764, 3.09, 13.472], [9.857, 2.903, 12.36], [8.294, 1.527, 14.083], [9.666, 9.004, 14.618], [1.367, 9.65, 14.612], [9.441, 6.732, 14.257], [7.39, 9.533, 17.436]]}, "run_times": ["melt and quench of 2 cells with the learned potential PET-MAD, 64 runs (164 atoms): 2,354 to 4,982 s each on 4 vCPUs (AMD EPYC, Intel Xeon).", "r²SCAN relaxation in VASP, 128 runs (164 atoms): 1,077 to 14,718 s each on 16 vCPUs (AMD EPYC, Intel Xeon).", "HSE06 single point in VASP, 4 runs (164 atoms): 1,086 to 1,858 s each on 16 vCPUs (AMD EPYC)."]}